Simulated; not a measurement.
{"formula": "InNpSnCl6", "space_group": "P-31c", "property": "magnetic ground state among collinear orders", "method": {"name": "r²SCAN+rVV10", "program": "dft", "known_error": "On compounds of Ce, Yb and the actinides in our tests, it told rightly whether a magnet has a net moment or is an antiferromagnet in 29 of 41, and gave moments to 30 of 43 that have no magnetic order."}, "notes": ["The moments are spins alone, and a site's is that within a sphere whose radius is about 0.4 of its atom's shortest bond.", "The values with spin–orbit coupling rest on a further run, with no atom moved and the spins started along c. All the others leave it out. A small change in an actinide's spin doesn't show that the coupling matters little.", "A partly filled 5f shell has several states in r²SCAN, and a calculation can end in one that is up to 0.1 eV per atom above the lowest, with another gap and another ranking of the magnetic orders.", "The moments on neptunium are the spins alone, without the orbital moment, which opposes the spin and is usually as large or larger. The real moments on neptunium, and their order, may be quite different, or they may vanish.", "r²SCAN puts the filled 5f levels of neptunium too high and the empty ones too low, so the real gap may be much wider than r²SCAN's, as it was by 1.5 to 2 eV in our tests of three dioxides.", "With spin–orbit coupling a gap in r²SCAN+rVV10 is usually too narrow, so it needn't be nearer the real one than the gap without."], "caution": "Some of these results are doubtful; see the notes after them.", "values": {"magnetic_order": "ferromagnetic", "kind_of_order_is_decided_in_this_method": false, "net_moment_μB_per_formula_unit": 4.0, "magnetisation_T": 0.16, "site_moments_μB": {"Np": 3.69}, "with_spin_orbit": {"sizes_of_spin_moments_μB": {"Np": 3.56}, "net_spin_moment_μB_per_formula_unit": 3.88}, "without_it_on_the_same_k_points": {"sizes_of_spin_moments_μB": {"Np": 3.69}, "net_spin_moment_μB_per_formula_unit": 4.0}, "list_of_orders_from_another_structure_or_filling": [{"order": "spins opposed in 2/3 of the Np–Np pairs at 7.40 Å and 1/3 at 7.52 Å", "energy_meV_per_magnetic_atom": -65}, {"order": "spins opposed in 2/3 of the Np–Np pairs at 7.40 Å and half at 7.52 Å", "energy_meV_per_magnetic_atom": -65}, {"order": "spins opposed in 2/3 of the Np–Np pairs at 7.40 Å and 2/3 at 7.52 Å", "energy_meV_per_magnetic_atom": -64}, {"order": "spins opposed in none of the Np–Np pairs at 7.40 Å and all at 7.52 Å", "energy_meV_per_magnetic_atom": -17.5}, {"order": "parallel spins", "energy_meV_per_magnetic_atom": 0}]}, "structure": {"cell": {"a": 7.355, "c": 12.536}, "sites": [["In", "2b", 0, 0, 0], ["Np", "2c", "1/3", "2/3", 0.25], ["Sn", "2d", "2/3", "1/3", 0.25], ["Cl", "12i", 0.0087, 0.3701, 0.1289]], "relaxed_in": "r²SCAN+rVV10", "starting_structure": "a calculated one from the Alexandria database"}, "ground_state": {"method": "r²SCAN+rVV10", "program": "dft", "energy_above_hull_meV_per_atom": 115}, "notes_on_the_results": {"notes": ["By their coarse meshes of k-points, the list's energies can be several meV off.", "The magnetic order is undecided, since the lowest states are too close to rank with confidence. One of them has opposed spins and no net moment, and the values are for another.", "This is the lowest state found from six collinear starts. The list's distances and energies, per Np, are from rougher runs with fewer k-points, on the structure to which parallel spins first relaxed. With the two compared states relaxed and with the full k-points, the best other state lies 0.1 meV per Np higher. The list leaves out further states, from +531 up.", "Parallel spins gain 74 meV per Np by a distortion that changes the crystal's symmetry, to which an opposed order led, and the comparison allows for that. Much of that gain may come from another filling of the f orbitals, and not from the atoms' moves.", "A distortion to a lower symmetry strains the crystal by up to 0.7% and shifts atoms by up to 0.05 Å, which is averaged out in the structure that is given.", "The list is from before parallel spins gained 74 meV per Np, so its differences hold much of that gain, and aren't couplings of the spins."]}}